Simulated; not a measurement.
{"formula": "La6Cu5Ga", "space_group": "Cmmm", "property": "orbital make-up of the electronic states", "method": {"name": "r²SCAN, with Löwdin's projections of the states", "program": "our DFT code", "known_error": "In our tests on 61 crystals, our DFT code and VASP agreed within 0.05 eV on a centre and 1 point on a share nine times in ten, but another choice of orbitals often changes a share by 10 to 60% of itself, and typically moves a centre by 0.1 eV, or by 0.3 for an early metal's d and 0.7 for a metal's p."}, "notes": ["Our DFT code projects the states on free atoms' orbitals, made orthogonal by Löwdin's method, and our own script averages over energy, so counts and shares are approximate.", "A shell's centre is the mean energy of the middle 80% of its filled states, over all its element's atoms, and its marks are the means around their 10% and 90% points. Its count includes its share of the bonds, so a formally empty shell has one too.", "Energies are from the Fermi level, and states are counted down to −12 eV, or −17 for La 5d, Ga 4s and Ga 4p. A shell may have gaps between its marks, so its centre is a mean and needn't be a level. Weight in a distant band can pull a mark far out, and the centre too.", "Densities of states are of both spins, and are converged to about 5%, except beside narrow peaks and in dips. Those at the Fermi level are averaged over about 0.1 eV, so beside a steep edge they take in its tail.", "The rest of the states lies in shells that aren't named, such as most elements' outer s, or in no orbital, as between the atoms. Most metals' empty p shells aren't projected on, so their neighbours' counts and shares take in part of that weight.", "The d shell of La is wide enough to take in part of the neighbours' states, so its weight in the filled states and at the Fermi level can be too high.", "The f shell of La is empty in the free atom, so its count is mixed in from other states, and its weight in the filled states and at the Fermi level depends much on the projection."], "values": {"filled_shells": {"La 5d": {"electrons_per_atom": 2.3, "centre_eV": -1.91, "lower_mark_eV": -4.0, "upper_mark_eV": -0.3}, "La 4f": {"electrons_per_atom": 0.2, "centre_eV": -1.38, "lower_mark_eV": -3.3, "upper_mark_eV": -0.2}, "Cu 3d": {"electrons_per_atom": 9.7, "centre_eV": -3.03, "lower_mark_eV": -3.3, "upper_mark_eV": -2.7}, "Ga 4s": {"electrons_per_atom": 1.2, "centre_eV": -6.01, "lower_mark_eV": -6.4, "upper_mark_eV": -3.6}, "Ga 4p": {"electrons_per_atom": 2.1, "centre_eV": -1.47, "lower_mark_eV": -3.5, "upper_mark_eV": -0.4}}, "states_at_the_fermi_level_per_eV_per_atom": 0.71, "mean_states_per_eV_per_atom_in_ranges_from_the_fermi_level": {"−1.5 to 0 eV": 0.68, "−0.3 to 0 eV": 0.68, "0 to 0.3 eV": 1.01, "0 to 1.5 eV": 1.08}, "shares_at_the_fermi_level_percent": {"La 5d": 66, "La 4f": 8, "Cu 3d": 7, "Ga 4p": 4, "the rest": 15}, "states_at_the_fermi_level_per_eV_per_atom_of_its_element": {"La 5d": 0.94, "La 4f": 0.11, "Cu 3d": 0.12, "Ga 4s": 0.039, "Ga 4p": 0.36}}, "structure": {"cell": {"a": 5.145, "b": 15.572, "c": 7.386}, "sites": [["La", "4k", 0, 0, 0.2389], ["La", "8n", 0, 0.3294, 0.2516], ["Cu", "2b", 0.5, 0, 0], ["Cu", "4i", 0, 0.167, 0], ["Cu", "4j", 0, 0.1543, 0.5], ["Ga", "2c", 0.5, 0, 0.5]], "relaxed_in": "r²SCAN", "starting_structure": "a calculated one from the Alexandria database"}, "ground_state": {"method": "r²SCAN", "program": "our DFT code", "energy_above_hull_meV_per_atom": 60, "magnetic_order": "none"}, "repeats": [{"of": "the analysis of the shells", "report": ["Our own script projected VASP's r²SCAN states of our DFT code's structure on free atoms' orbitals, made orthogonal by Löwdin's method, so counts and shares are approximate.", "Filled states per atom, of the shells that this analysis covers, with their centre, and in brackets their mean energies around the 10% and the 90% mark: La 5d, 2.3 electrons at −1.90 eV (−3.95 to −0.28); La 4f, 0.2 electrons at −1.39 eV (−3.29 to −0.16); Cu 3d, 9.7 electrons at −3.05 eV (−3.35 to −2.70); Ga 4s, 1.2 electrons at −6.01 eV (−6.39 to −3.61); Ga 4p, 2.1 electrons at −1.48 eV (−3.48 to −0.41).", "Energies are from the Fermi level, and states are counted down to −12 eV, or −17 for La 5d, Ga 4s and Ga 4p. A shell may have gaps between its marks, and a little weight in a distant band can pull either one far out. The d shell of La is wide enough to take in part of its neighbours' states, so its count can be too high. The f shell of La is empty in the free atom, so what is counted in it is mixed in from other states, and depends much on the projection."]}, {"of": "the analysis of the Fermi level", "report": ["Our own script projected VASP's r²SCAN states of our DFT code's structure on free atoms' orbitals, made orthogonal by Löwdin's method, so counts and shares are approximate.", "States at the Fermi level, per eV and per atom of each element: La 5d 0.966, La 4f 0.116, Cu 3d 0.124, Ga 4s 0.039 and Ga 4p 0.366. So the states there are 66% La 5d, 8% La 4f, 7% Cu 3d, 4% Ga 4p and 14% in other orbitals. The d shell of La is wide enough to take in part of its neighbours' states, so its share can be too high. The f shell of La is empty in the free atom, so its share depends much on the projection.", "All the states, of both spins, per eV and atom: 0.730 at the Fermi level. Below it they average 0.674 over 0.3 eV and 0.680 over 1.5 eV, and above it 1.015 and 1.070.", "Within 1.5 eV of the Fermi level, and averaged over about 0.1 eV, that density is highest (1.76) at +1.45 eV. It is lowest (0.42) at the lower end of that range."]}], "notes_on_the_results": {"notes": ["Within 1.5 eV of the Fermi level the density of states, per eV and atom and averaged over about 0.1 eV, is highest (1.77) at +1.40 eV. Within 1.5 eV of the Fermi level it is lowest (0.42) at the lower end of that range."]}, "run_times": {"this_property": ["Our DFT code, r²SCAN single point with density of states (12 atoms, 245 k-points, 1,764-point k-mesh for the density of states): 51 s on 16 vCPUs (AMD EPYC)."]}}